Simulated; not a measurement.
{"formula": "VNiRuPt", "space_group": "Pmmm", "property": "magnetic moments under pressure", "method": {"name": "r²SCAN, from cells of slightly less and more volume with the shape and atoms relaxed, at 0 K", "program": "dft", "known_error": "In our tests of r²SCAN on three strongly magnetic metals, the net moment's fall with pressure was within 12% of the measured one in two of them, but three times too small in YFe₂, and in 29 crystals whose d ln m/d ln V was 1 or more, another meta-GGA found no magnetic order in half, and typically differed by a factor of two in the rest."}, "notes": ["The values leave out spin–orbit coupling.", "The remaining notes are on the crystal's structure and ground state.", "The magnetic orders were compared without spin–orbit coupling, which is strong on Ru, and can change which is lowest.", "r²SCAN can give a metal moments that are too large, or that the real one lacks, and can choose the wrong order."], "structure": {"cell": {"a": 3.569, "b": 3.732, "c": 3.942}, "sites": [["V", "1a", 0, 0, 0], ["Ni", "1g", 0, 0.5, 0.5], ["Ru", "1f", 0.5, 0.5, 0], ["Pt", "1d", 0.5, 0, 0.5]], "relaxed_in": "r²SCAN", "starting_structure": "a calculated one from the Alexandria database"}, "values": {"log_moment_slope_with_log_volume": 5.84, "hydrostatic_bulk_modulus_GPa": 226}, "ground_state": {"method": "r²SCAN", "program": "dft", "energy_above_hull_meV_per_atom": 18, "magnetic_order": "ferrimagnetic"}, "notes_on_the_results": {"notes": ["With 2% less and more volume (steps of 0.02 in ln V), and the shape and atoms relaxed, in the same magnetic order, the pressure changes by +4.76 and −4.29 GPa, which is a bulk modulus of 226 GPa. Each 1% of volume changes a by 0.34%, b by 0.35% and c by 0.32%.", "The integral of the spin density's size, which is 0.74 μB per atom, changes by −12.34% when squeezed and by +11.01% when stretched, so d ln m/d ln V is 5.84. The net moment changes by −0.020 and +0.012 μB per formula unit."]}, "run_times": {"this_property": ["r²SCAN relaxation in a fixed cell, 6 runs (4 atoms, 4,004 k-points, spin-polarised, 1 step): 9 to 33 s each on 16 vCPUs, summing to 1.8 min."]}}